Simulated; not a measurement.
{"formula": "Na2CuHgF6", "space_group": "P2_1/c", "property": "relaxed structure and formation energy", "method": {"name": "r²SCAN", "program": "dft", "known_error": "On oxides and halides in our tests, it missed measured formation enthalpies by 0.07 eV per atom and volumes by 1% on average. Its competing phases and elements may have used any of our builds. Put on one zero, their energies agreed within 0.13 meV per atom in nine of ten, but about one magnetic run in fifty ended in another state."}, "notes": ["A learned potential took the relaxation's first steps, and DFT finished it. No distortion of lower symmetry was looked for, except any that an order of spins or orbitals brings, so the crystal may be unstable against one.", "The values with spin–orbit coupling rest on a further run, with no atom moved and the spins started along c. All the others leave it out.", "The hull is built from a list of measured and predicted phases of these elements, in the same method. Most of those were relaxed by a learned potential and then loosely by DFT, which in a few left the potential's cell as it was.", "In our tests the cohesive energies of 22 transition metals missed by 0.4 eV per atom on average, and a compound carries its elements' errors in proportion.", "A label such as F1 counts that element's sites, in the structure's order.", "The formation energy is relative to bcc Na, fcc Cu, solid Hg and F₂ molecules.", "Our list of phases has no other structure of this formula, so none was compared.", "r²SCAN can choose the wrong magnetic order, or give one to a crystal that really has none."], "caution": "Some of these results are doubtful; see the notes after them.", "values": {"formation_energy_eV_per_atom": -2.218, "energy_above_hull_meV_per_atom": 26, "cohesive_energy_eV_per_atom": 3.4, "band_gap_eV": 1.83, "gap_is_direct": false, "least_direct_gap_eV": 1.93, "density_g_per_cm3": 5.23, "volume_Å3_per_atom": 13.46, "magnetic_order": "ferromagnetic", "kind_of_order_is_decided_in_this_method": false, "net_moment_μB_per_formula_unit": 1.0, "formation_energy_with_spin_orbit_eV_per_atom": -2.213, "band_gap_with_spin_orbit_eV": 1.82, "dimensions_of_bonding": 3, "is_polar": false, "nearest_neighbours_Å": {"Cu–F": 1.89, "Hg–F": 2.12, "Na–F": 2.27}, "neighbours": {"Na": "7 F at 2.27 to 2.75 Å", "Cu": "6 F (2 at 1.89, 2 at 1.90 and 2 at 2.47 Å)", "Hg": "6 F (2 at 2.12, 2 at 2.41 and 2 at 2.47 Å, the nearest two 180° apart)", "F1": "1 Cu at 1.89 Å, 3 Na (1 at 2.28, 1 at 2.61 and 1 at 2.75 Å) and 1 Hg at 2.41 Å", "F2": "1 Cu at 1.90 Å, 2 Na at 2.27 and 2.40 Å and 1 Hg at 2.47 Å", "F3": "1 Hg at 2.12 Å, 2 Na at 2.30 Å and 1 Cu at 2.47 Å"}, "shortest_distances_of_other_pairs_Å": {"Na–Cu": 3.11, "Na–Hg": 3.38, "Na–Na": 3.81}, "lowest_mixture_of_other_formulas": [{"formula": "Na2CuF4", "space_group": "P2_1/c", "share_of_atoms": 0.7, "formation_energy_eV_per_atom": -2.513, "structure_is_from": "the Materials Project"}, {"formula": "HgF2", "space_group": "Fm-3m", "share_of_atoms": 0.3, "formation_energy_eV_per_atom": -1.614, "structure_is_from": "the Materials Project"}], "energy_above_that_mixture_meV_per_atom": 26}, "structure": {"cell": {"a": 5.682, "b": 5.714, "c": 9.592, "beta": 120.17}, "sites": [["Na", "4e", 0.1998, 0.0653, 0.7251], ["Cu", "2a", 0, 0, 0], ["Hg", "2d", 0.5, 0, 0.5], ["F", "4e", 0.0945, 0.2128, 0.4423], ["F", "4e", 0.1776, 0.6695, 0.4087], ["F", "4e", 0.4116, 0.0776, 0.2627]], "relaxed_in": "r²SCAN", "before_relaxation": {"source": "a calculated one from the Alexandria database", "space_group": "P2_1/c", "cell": {"a": 5.783, "b": 5.787, "c": 9.895, "beta": 119.13}, "sites": [["Na", "4e", 0.1978, 0.0614, 0.7243], ["Cu", "2a", 0, 0, 0], ["Hg", "2d", 0.5, 0, 0.5], ["F", "4e", 0.0963, 0.215, 0.4431], ["F", "4e", 0.1691, 0.6702, 0.4052], ["F", "4e", 0.4232, 0.0853, 0.2719]]}}, "notes_on_the_results": {"notes": ["Another state ties with parallel spins, which are shown by convention.", "The lowest orders that were compared lie within 1 meV per magnetic atom of each other, so in this method the crystal would order only below about 10 K, if at all, unless other pairs of spins couple more strongly.", "Through its 7 F, Na shares a face with 1 Cu, edges with 3 Na, 1 Cu and 3 Hg, and corners with 4 Na, 2 Cu and 1 Hg. Through its 6 F, Cu shares faces with 2 Na, edges with 2 Na, and corners with 4 Na and 6 Hg. Through its 6 F, Hg shares edges with 6 Na, and corners with 2 Na and 6 Cu.", "The magnetic order is undecided, since the lowest states are too close to rank with confidence.", "The gap depends on the order: in r²SCAN and on the same k-points, another state, with opposed spins and no net moment, has a gap that is 0.11 eV wider.", "The band gap is indirect, from Γ to the zone-boundary point k = (0.5, 0.5, 0). Both edges of the gap belong to the minority spin. The least direct gap within one spin lies at the zone-boundary point k = (0.5, 0.5, −0.5). Here k is in the reciprocal axes of the conventional cell.", "Without a U, the gap in r²SCAN of a compound with moments on an open d shell can be several times too narrow."]}, "run_times": {"relaxation_and_ground_state": ["The learned potential PET-MAD, first guess at the structure, which DFT may not use (20 atoms): 12 s on 4 vCPUs (Intel Xeon).", "r²SCAN single point, 5 runs (20 atoms): from 10 s (36 k-points, light settings) to 25 s (36 k-points, spin-polarised, light settings) on 4 vCPUs (Intel Xeon), summing to 97 s.", "r²SCAN single point, 11 runs (spin-polarised): from 8 s (20 atoms, 36 k-points, light settings) to 85 s (40 atoms, 80 k-points) on 16 vCPUs (Intel Xeon), summing to 4.9 min.", "r²SCAN relaxation (20 atoms, 36 k-points, spin-polarised, 6 steps): 14 s on 16 vCPUs (Intel Xeon).", "r²SCAN single point with band energies, 3 runs (20 atoms, spin-polarised): from 12 s (24 k-points, bands at 16 k-points) to 60 s (160 k-points, bands at 97 k-points) on 16 vCPUs (Intel Xeon), summing to 99 s.", "r²SCAN+SOC single point with band energies (20 atoms, 24 k-points, bands at 16 k-points): 29 s on 16 vCPUs (Intel Xeon).", "Together these used 2.1 vCPU-hours."]}}